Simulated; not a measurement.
{"formula": "La3Pd2Cu4", "space_group": "C2/m", "property": "orbital make-up of the electronic states", "method": {"name": "r²SCAN, with Löwdin's projections of the states", "program": "our DFT code", "known_error": "In our tests on 61 crystals, our DFT code and VASP agreed within 0.05 eV on a centre and 1 point on a share nine times in ten, but another choice of orbitals often changes a share by 10 to 60% of itself, and typically moves a centre by 0.1 eV, or by 0.3 for an early metal's d and 0.7 for a metal's p."}, "notes": ["Our DFT code projects the states on free atoms' orbitals, made orthogonal by Löwdin's method, and our own script averages over energy, so counts and shares are approximate.", "A shell's centre is the mean energy of the middle 80% of its filled states, over all its element's atoms, and its marks are the means around their 10% and 90% points. Its count includes its share of the bonds, so a formally empty shell has one too.", "Energies are from the Fermi level, and states are counted down to −12 eV, or −17 for La 5d. A shell may have gaps between its marks, so its centre is a mean and needn't be a level. Weight in a distant band can pull a mark far out, and the centre too.", "Densities of states are of both spins, and are converged to about 5%, except beside narrow peaks and in dips. Those at the Fermi level are averaged over about 0.1 eV, so beside a steep edge they take in its tail.", "The rest of the states lies in shells that aren't named, such as most elements' outer s, or in no orbital, as between the atoms. Most metals' empty p shells aren't projected on, so their neighbours' counts and shares take in part of that weight.", "The d shell of La is wide enough to take in part of the neighbours' states, so its weight in the filled states and at the Fermi level can be too high.", "The f shell of La is empty in the free atom, so its count is mixed in from other states, and its weight in the filled states and at the Fermi level depends much on the projection."], "structure": {"cell": {"a": 10.925, "b": 4.299, "c": 8.555, "beta": 107.65}, "sites": [["La", "2a", 0, 0, 0], ["La", "4i", 0.3306, 0, 0.3357], ["Pd", "4i", 0.3885, 0, 0.7274], ["Cu", "4i", 0.0486, 0, 0.391], ["Cu", "4i", 0.2736, 0, 0.9493]], "relaxed_in": "r²SCAN", "starting_structure": "a calculated one from the Alexandria database"}, "values": {"filled_shells": {"La 5d": {"electrons_per_atom": 2.2, "centre_eV": -2.41, "lower_mark_eV": -4.6, "upper_mark_eV": -0.2}, "La 4f": {"electrons_per_atom": 0.2, "centre_eV": -2.21, "lower_mark_eV": -4.0, "upper_mark_eV": -0.2}, "Pd 4d": {"electrons_per_atom": 9.3, "centre_eV": -3.29, "lower_mark_eV": -4.3, "upper_mark_eV": -2.1}, "Cu 3d": {"electrons_per_atom": 9.7, "centre_eV": -3.07, "lower_mark_eV": -3.9, "upper_mark_eV": -2.2}}, "states_at_the_fermi_level_per_eV_per_atom": 0.67, "mean_states_per_eV_per_atom_in_ranges_from_the_fermi_level": {"−1.5 to 0 eV": 0.45, "−0.3 to 0 eV": 0.57, "0 to 0.3 eV": 0.69, "0 to 1.5 eV": 0.93}, "shares_at_the_fermi_level_percent": {"La 5d": 55, "Cu 3d": 5, "La 4f": 5, "Pd 4d": 5, "the rest": 30}, "states_at_the_fermi_level_per_eV_per_atom_of_its_element": {"La 5d": 1.12, "La 4f": 0.1, "Pd 4d": 0.14, "Cu 3d": 0.081}}, "ground_state": {"method": "r²SCAN", "program": "our DFT code", "energy_above_hull_meV_per_atom": 13, "magnetic_order": "none"}, "notes_on_the_results": {"notes": ["Within 1.5 eV of the Fermi level the density of states, per eV and atom and averaged over about 0.1 eV, is highest (1.55) at +1.20 eV. Within 1.5 eV of the Fermi level it is lowest (0.32) at −0.45 eV."]}, "run_times": {"this_property": ["Our DFT code, r²SCAN single point with density of states (9 atoms, 405 k-points, 2,312-point k-mesh for the density of states): 66 s on 16 vCPUs (AMD EPYC)."]}}